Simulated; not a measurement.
{"material": "ErZn₁₂ on Ge(110)", "family": "metallic compounds on silicon and germanium", "design": {"semiconductor": "Ge", "face": "(110)", "contact": "ErZn12"}, "name": "ErZn₁₂ on Ge(110)", "semiconductor": "Ge", "semiconductor_face": "(110)", "contact": "ErZn12", "contact_structure": "relaxed from COD 1524775", "contact_space_group": "I4/mmm", "spin": "none, so any magnetic order is left out", "terminating_element": null, "segregated_element": null, "method": "Periodic cells of alternating semiconductor and contact, each with two interfaces and its own orientation of the contact, which takes the strain. The learned potential PET-MAD chose each cell's endings and arrangement. Our DFT code then relaxed all but the semiconductor's middle in r²SCAN (PAW, 480 eV). A barrier joins r²SCAN's Fermi level to the bulk's HSE06 band edges through the electrostatic potential in that middle, with spin–orbit coupling in the valence edge. It and the interface energy are means of the cell's two interfaces. The interface energy is against the bulk semiconductor and the strained contact, whose strain energy is the learned potential's, at the chemical potentials given, which are in the middle of any range that is left free, and against the pure element for any added atoms. That with no reservoir has each cell at the potentials that favour it least, of those that the two crystals allow. A relaxation has settled once its forces are under 0.12 eV/Å and the next step promises under 0.03 eV, or once they are under 0.35 eV/Å and two steps have gained under 0.03 eV.", "check_against_measurements": {"summary": "This method failed its comparison with measurements on such contacts. Against published barriers of 12 compound contacts on Si and Ge, half of them sputtered nitrides and most with one reading, it was 0.30 eV off (root mean square). The difference between two contacts was 0.36 eV off, which is worse than the 0.26 eV of predicting none, and had the right sign in only 7 of 18 pairs that differ by 0.2 eV or more. Three of the nitrides, including the worst miss, had an amorphous layer at the interface, which the calculation lacks, but it fails without them too. SiGe and interface energies are unchecked. So these values are this method's, and aren't known to be a real contact's.", "properties": {}}, "known_limit": "In the comparison with measurements, six of the seven contacts on Ge whose electron barriers were calculated under 0.35 eV measure 0.49 to 0.60 eV. So a low calculated electron barrier on Ge, or a high one for holes, is probably not a real contact's. Where our DFT code holds a lanthanide's 4f shell in the core, it uses pslibrary's PAW files with an added f projector. That projector was set by agreement with VASP, so a repeat in VASP isn't wholly independent.", "notes": ["with one cell, the barrier is that of the arrangement found, and another search could give a different one", "the 4f electrons of Er are held in the core, as for a trivalent atom", "every interface is clean and at 0 K; the search lets the outer 3 to 4 Å of each crystal mix, which for a reactive metal can take up most or all of the contact, as that may be only 11 Å thick", "the search is short and can miss the lowest arrangement, and the barriers have no image lowering or band bending", "the k-mesh is shifted to leave out the zone's centre, so states at a band's very edge aren't sampled; a negative barrier means that the Fermi level lies in the band, and its size is rough", "VASP supplied the band edges' small steps from the k-mesh to the true extrema, and the spin–orbit shift", "the learned potential was given Y in place of Er"], "electron_barrier_eV": 0.49, "hole_barrier_eV": 0.16, "hse06_band_gap_eV": 0.65, "interface_energy_J_per_m2": 0.7, "interface_energy_with_no_reservoir_J_per_m2": 0.99, "values_are": "means over the cells", "cells_without_a_result": 0, "barrier_standard_error_eV": 0.14, "barrier_standard_error_is": "from the 0.14 eV by which such a contact's cells usually scatter", "chemical_potentials_against_the_elements_eV": {"Ge": 0.0, "Er": -1.35, "Zn": -0.11}, "cells": [{"contact_face": "(101)", "contact_strains_percent": [4.3, -0.9], "area_angstrom2": 91.1, "formula": "Er9Ge104Zn79", "electron_barrier_eV": 0.49, "hole_barrier_eV": 0.16, "interface_energy_J_per_m2": 0.7, "rough_electron_barriers_at_the_semiconductors_upper_and_lower_faces_from_the_field_in_its_middle_eV": [0.55, 0.44], "k_mesh": [4, 2, 1], "largest_force_eV_per_angstrom": 0.045, "relaxation_settled": true, "thickest_mixed_layer_angstrom": 0.0, "contact_atoms": 88, "contact_atoms_over_3.6_angstrom_from_the_semiconductors": 65, "structure_from_the_learned_potential": {"lattice_angstrom": [[4.013, 5.676, 0.0], [-12.04, 5.676, 0.0], [3.715, -3.949, 41.45]], "species": ["Zn", "Zn", "Zn", "Zn", "Zn", "Zn", "Zn", "Zn", "Zn", "Zn", "Zn", "Zn", "Zn", "Zn", "Zn", "Zn", "Zn", "Zn", "Er", "Zn", "Zn", "Zn", "Er", "Zn", "Zn", "Er", "Ge", "Ge", "Ge", "Ge", "Ge", "Ge", "Ge", "Ge", "Ge", "Ge", "Ge", "Ge", "Ge", "Ge", "Ge", "Ge", "Ge", "Ge", "Ge", "Ge", "Ge", "Ge", "Ge", "Ge", "Ge", "Ge", "Ge", "Ge", "Ge", "Ge", "Ge", "Ge", "Ge", "Ge", "Ge", "Ge", "Ge", "Ge", "Ge", "Ge", "Ge", "Ge", "Ge", "Ge", "Ge", "Ge", "Ge", "Ge", "Ge", "Ge", "Ge", "Ge", "Ge", "Ge", "Ge", "Ge", "Ge", "Ge", "Ge", "Ge", "Ge", "Ge", "Ge", "Ge", "Ge", "Ge", "Ge", "Ge", "Ge", "Ge", "Ge", "Ge", "Ge", "Ge", "Ge", "Ge", "Ge", "Ge", "Ge", "Ge", "Ge", "Ge", "Ge", "Ge", "Ge", "Ge", "Ge", "Ge", "Ge", "Ge", "Ge", "Ge", "Ge", "Ge", "Ge", "Ge", "Ge", "Ge", "Ge", "Ge", "Ge", "Ge", "Ge", "Ge", "Zn", "Zn", "Zn", "Zn", "Er", "Zn", "Er", "Zn", "Zn", "Zn", "Zn", "Zn", "Zn", "Zn", "Zn", "Zn", "Zn", "Zn", "Zn", "Zn", "Zn", "Zn", "Zn", "Zn", "Zn", "Zn", "Zn", "Zn", "Zn", "Zn", "Er", "Er", "Zn", "Zn", "Zn", "Zn", "Zn", "Zn", "Zn", "Zn", "Zn", "Zn", "Zn", "Zn", "Zn", "Zn", "Zn", "Zn", "Zn", "Zn", "Zn", "Zn", "Zn", "Zn", "Zn", "Zn", "Er", "Er", "Zn", "Zn", "Zn", "Zn"], "cartesian_positions_angstrom": [[-1.742, 5.004, -17.477], [-7.603, 7.907, -17.425], [-7.145, 3.52, -16.978], [-1.086, 0.649, -17.077], [-0.246, 3.148, -16.503], [2.388, 3.569, -16.448], [-3.779, 6.367, -16.372], [-8.912, 5.696, -16.41], [-1.245, 7.354, -16.364], [-7.228, 10.237, -16.356], [-2.852, 2.613, -16.279], [-6.274, 6.046, -16.298], [0.573, 5.638, -16.221], [-5.324, 8.547, -15.712], [-4.91, 4.011, -15.349], [-10.883, 7.002, -15.378], [-2.837, 7.852, -14.486], [-7.435, 4.742, -14.495], [-2.08, 4.854, -14.388], [3.198, 5.266, -14.402], [1.001, 3.844, -14.375], [-1.061, 2.021, -14.348], [-8.03, 7.816, -14.236], [-10.054, 4.974, -14.026], [-5.056, 6.376, -13.909], [0.208, 7.181, -13.574], [-4.161, 4.439, -12.253], [-5.916, 8.218, -12.167], [-10.028, 8.466, -12.171], [-2.087, 8.46, -12.136], [-7.915, 9.949, -12.162], [-8.112, 4.264, -12.128], [0.055, 4.484, -12.091], [-1.885, 2.978, -12.049], [-7.982, 11.334, -10.111], [-10.031, 7.127, -10.089], [-2.053, 7.106, -10.051], [-1.954, 1.473, -10.072], [-4.028, 5.609, -10.047], [-8.053, 5.667, -10.077], [-6.017, 7.046, -10.012], [0.018, 5.774, -10.006], [-10.029, 8.506, -8.046], [-8.029, 9.94, -8.053], [-2.028, 8.512, -8.031], [-6.03, 8.502, -8.036], [-8.049, 4.263, -8.045], [0.029, 4.282, -8.036], [-1.974, 2.854, -8.025], [-4.011, 4.232, -8.023], [-6.02, 7.095, -6.02], [-2.007, 7.095, -6.02], [-10.033, 7.095, -6.02], [-2.007, 1.419, -6.02], [-8.027, 5.676, -6.02], [-4.013, 5.676, -6.02], [0.0, 0.0, -6.02], [0.0, 5.676, -6.02], [-8.027, 4.257, -4.013], [-4.013, 4.257, -4.013], [-8.027, 9.932, -4.013], [0.0, 4.257, -4.013], [-6.02, 8.514, -4.013], [-6.02, 2.838, -4.013], [2.007, 2.838, -4.013], [-2.007, 2.838, -4.013], [-6.02, 7.095, -2.007], [-2.007, 7.095, -2.007], [-10.033, 7.095, -2.007], [-2.007, 1.419, -2.007], [-8.027, 5.676, -2.007], [-4.013, 5.676, -2.007], [0.0, 0.0, -2.007], [0.0, 5.676, -2.007], [-8.027, 4.257, 0.0], [-4.013, 4.257, 0.0], [-8.027, 9.932, 0.0], [0.0, 4.257, 0.0], [-6.02, 8.514, 0.0], [-6.02, 2.838, 0.0], [2.007, 2.838, 0.0], [-2.007, 2.838, 0.0], [-6.02, 7.095, 2.007], [-2.007, 7.095, 2.007], [-10.033, 7.095, 2.007], [-2.007, 1.419, 2.007], [-8.027, 5.676, 2.007], [-4.013, 5.676, 2.007], [0.0, 0.0, 2.007], [0.0, 5.676, 2.007], [-8.027, 4.257, 4.013], [-4.013, 4.257, 4.013], [-8.027, 9.932, 4.013], [0.0, 4.257, 4.013], [-6.02, 8.514, 4.013], [-6.02, 2.838, 4.013], [2.007, 2.838, 4.013], [-2.007, 2.838, 4.013], [-6.02, 7.095, 6.02], [-2.007, 7.095, 6.02], [-10.033, 7.095, 6.02], [-2.007, 1.419, 6.02], [-8.027, 5.676, 6.02], [-4.013, 5.676, 6.02], [0.0, 0.0, 6.02], [0.0, 5.676, 6.02], [-4.008, 4.231, 8.007], [1.988, 2.84, 8.018], [-6.033, 8.524, 8.021], [-1.978, 2.843, 8.024], [-8.043, 9.936, 8.048], [-2.018, 8.509, 8.045], [-8.038, 4.268, 8.053], [0.009, 4.296, 8.07], [-4.031, 5.668, 9.976], [-6.018, 7.085, 10.001], [-10.053, 7.114, 10.03], [-1.992, 1.419, 10.037], [-2.033, 7.101, 10.071], [-8.047, 5.686, 10.082], [-8.006, 11.305, 10.116], [-0.008, 5.71, 10.118], [1.946, 2.822, 12.049], [-2.013, 2.869, 12.001], [-4.135, 4.431, 12.084], [-7.911, 9.823, 12.146], [-1.998, 8.48, 12.144], [-8.091, 4.307, 12.157], [-5.881, 8.216, 12.193], [0.087, 4.462, 12.254], [0.9, 1.406, 13.758], [-4.972, 6.128, 13.843], [-0.116, 7.52, 13.974], [-9.888, 4.84, 14.128], [-8.053, 7.406, 14.109], [-1.574, 1.541, 14.077], [-2.11, 4.6, 14.234], [3.473, 4.995, 14.428], [-2.622, 7.643, 14.437], [-7.062, 4.509, 14.49], [0.854, 5.228, 14.921], [-5.056, 8.293, 15.314], [-4.616, 3.83, 15.871], [-10.478, 6.671, 16.144], [-0.236, 2.982, 16.035], [2.284, 3.513, 16.183], [-7.115, 9.536, 16.29], [-6.24, 6.071, 16.273], [-3.73, 6.308, 16.292], [-2.71, 2.024, 16.274], [-1.072, 6.659, 16.291], [-8.692, 4.879, 16.453], [-2.815, 8.816, 16.978], [3.261, 5.982, 17.014], [-8.257, 7.332, 17.306], [-2.322, 4.412, 17.322], [-10.174, 5.418, 18.532], [-4.173, 2.546, 18.402], [-8.487, 9.516, 18.496], [-2.418, 6.66, 18.486], [0.586, 5.232, 18.421], [-5.421, 8.086, 18.516], [-1.335, 2.423, 18.434], [-7.35, 5.31, 18.518], [1.35, 2.268, 18.533], [-4.698, 5.063, 18.496], [-0.576, 0.384, 19.772], [-6.559, 3.223, 19.726], [-1.998, 4.512, 20.088], [-8.04, 7.361, 20.14], [-2.57, 1.817, 20.63], [-8.591, 4.654, 20.675], [-1.102, 7.032, 20.663], [-7.16, 9.843, 20.662], [-0.139, 2.766, 20.687], [-6.121, 5.594, 20.698], [2.293, 3.754, 20.704], [-3.659, 6.543, 20.677], [-4.219, 3.844, 21.211], [-10.301, 6.685, 21.24], [0.276, 5.153, 21.621], [-5.696, 7.977, 21.602], [-7.574, 6.123, 22.828], [-1.556, 3.312, 22.9], [-5.943, 10.171, 22.857], [0.208, 7.381, 22.871], [3.167, 5.96, 22.891], [-2.824, 8.802, 22.83], [1.128, 3.15, 22.904], [-4.784, 5.968, 22.839], [-8.191, 8.621, 22.822], [-2.048, 5.82, 22.933]]}, "structure_relaxed_in_r2scan": {"lattice_angstrom": [[4.013, 5.676, 0.0], [-12.04, 5.676, 0.0], [3.713, -3.973, 41.442]], "species": ["Zn", "Zn", "Zn", "Zn", "Zn", "Zn", "Zn", "Zn", "Zn", "Zn", "Zn", "Zn", "Zn", "Zn", "Zn", "Zn", "Zn", "Zn", "Er", "Zn", "Zn", "Zn", "Er", "Zn", "Zn", "Er", "Ge", "Ge", "Ge", "Ge", "Ge", "Ge", "Ge", "Ge", "Ge", "Ge", "Ge", "Ge", "Ge", "Ge", "Ge", "Ge", "Ge", "Ge", "Ge", "Ge", "Ge", "Ge", "Ge", "Ge", "Ge", "Ge", "Ge", "Ge", "Ge", "Ge", "Ge", "Ge", "Ge", "Ge", "Ge", "Ge", "Ge", "Ge", "Ge", "Ge", "Ge", "Ge", "Ge", "Ge", "Ge", "Ge", "Ge", "Ge", "Ge", "Ge", "Ge", "Ge", "Ge", "Ge", "Ge", "Ge", "Ge", "Ge", "Ge", "Ge", "Ge", "Ge", "Ge", "Ge", "Ge", "Ge", "Ge", "Ge", "Ge", "Ge", "Ge", "Ge", "Ge", "Ge", "Ge", "Ge", "Ge", "Ge", "Ge", "Ge", "Ge", "Ge", "Ge", "Ge", "Ge", "Ge", "Ge", "Ge", "Ge", "Ge", "Ge", "Ge", "Ge", "Ge", "Ge", "Ge", "Ge", "Ge", "Ge", "Ge", "Ge", "Ge", "Ge", "Ge", "Zn", "Zn", "Zn", "Zn", "Er", "Zn", "Er", "Zn", "Zn", "Zn", "Zn", "Zn", "Zn", "Zn", "Zn", "Zn", "Zn", "Zn", "Zn", "Zn", "Zn", "Zn", "Zn", "Zn", "Zn", "Zn", "Zn", "Zn", "Zn", "Zn", "Er", "Er", "Zn", "Zn", "Zn", "Zn", "Zn", "Zn", "Zn", "Zn", "Zn", "Zn", "Zn", "Zn", "Zn", "Zn", "Zn", "Zn", "Zn", "Zn", "Zn", "Zn", "Zn", "Zn", "Zn", "Zn", "Er", "Er", "Zn", "Zn", "Zn", "Zn"], "cartesian_positions_angstrom": [[-1.762, 5.024, -17.447], [-7.59, 7.936, -17.439], [-7.161, 3.534, -16.99], [-1.106, 0.678, -17.164], [-0.259, 3.169, -16.484], [2.378, 3.537, -16.434], [-3.779, 6.375, -16.332], [-8.912, 5.712, -16.38], [-1.262, 7.362, -16.327], [-7.275, 10.267, -16.366], [-2.885, 2.652, -16.241], [-6.279, 6.059, -16.282], [0.568, 5.653, -16.165], [-5.353, 8.576, -15.715], [-4.915, 4.015, -15.349], [-10.911, 6.994, -15.411], [-2.826, 7.839, -14.411], [-7.412, 4.768, -14.452], [-2.088, 4.853, -14.368], [3.156, 5.265, -14.401], [0.988, 3.802, -14.337], [-1.096, 2.025, -14.328], [-8.03, 7.837, -14.237], [-10.055, 4.963, -14.06], [-5.074, 6.36, -13.89], [0.208, 7.195, -13.536], [-4.147, 4.434, -12.238], [-5.921, 8.218, -12.159], [-9.999, 8.506, -12.149], [-2.056, 8.448, -12.067], [-7.894, 9.968, -12.167], [-8.093, 4.222, -12.104], [0.016, 4.491, -12.083], [-1.915, 2.971, -12.024], [-7.974, 11.337, -10.097], [-10.024, 7.132, -10.076], [-2.037, 7.088, -10.012], [-1.958, 1.457, -10.046], [-4.013, 5.604, -10.031], [-8.046, 5.658, -10.07], [-6.01, 7.034, -10.014], [0.023, 5.754, -9.976], [-10.019, 8.504, -8.036], [-8.022, 9.938, -8.05], [-2.025, 8.512, -8.016], [-6.024, 8.495, -8.039], [-8.045, 4.264, -8.04], [0.035, 4.264, -8.019], [-1.977, 2.851, -8.018], [-4.009, 4.229, -8.017], [-6.02, 7.095, -6.02], [-2.007, 7.095, -6.02], [-10.033, 7.095, -6.02], [-2.007, 1.419, -6.02], [-8.027, 5.676, -6.02], [-4.013, 5.676, -6.02], [0.0, 0.0, -6.02], [0.0, 5.676, -6.02], [-8.027, 4.257, -4.013], [-4.013, 4.257, -4.013], [-8.027, 9.932, -4.013], [0.0, 4.257, -4.013], [-6.02, 8.514, -4.013], [-6.02, 2.838, -4.013], [2.007, 2.838, -4.013], [-2.007, 2.838, -4.013], [-6.02, 7.095, -2.007], [-2.007, 7.095, -2.007], [-10.033, 7.095, -2.007], [-2.007, 1.419, -2.007], [-8.027, 5.676, -2.007], [-4.013, 5.676, -2.007], [0.0, 0.0, -2.007], [0.0, 5.676, -2.007], [-8.027, 4.257, 0.0], [-4.013, 4.257, 0.0], [-8.027, 9.932, 0.0], [0.0, 4.257, 0.0], [-6.02, 8.514, 0.0], [-6.02, 2.838, 0.0], [2.007, 2.838, 0.0], [-2.007, 2.838, 0.0], [-6.02, 7.095, 2.007], [-2.007, 7.095, 2.007], [-10.033, 7.095, 2.007], [-2.007, 1.419, 2.007], [-8.027, 5.676, 2.007], [-4.013, 5.676, 2.007], [0.0, 0.0, 2.007], [0.0, 5.676, 2.007], [-8.027, 4.257, 4.013], [-4.013, 4.257, 4.013], [-8.027, 9.932, 4.013], [0.0, 4.257, 4.013], [-6.02, 8.514, 4.013], [-6.02, 2.838, 4.013], [2.007, 2.838, 4.013], [-2.007, 2.838, 4.013], [-6.02, 7.095, 6.02], [-2.007, 7.095, 6.02], [-10.033, 7.095, 6.02], [-2.007, 1.419, 6.02], [-8.027, 5.676, 6.02], [-4.013, 5.676, 6.02], [0.0, 0.0, 6.02], [0.0, 5.676, 6.02], [-4.0, 4.229, 8.005], [1.978, 2.842, 8.015], [-6.036, 8.529, 8.006], [-1.976, 2.835, 8.019], [-8.049, 9.933, 8.039], [-2.016, 8.512, 8.035], [-8.036, 4.265, 8.031], [0.001, 4.296, 8.063], [-4.029, 5.672, 9.963], [-6.02, 7.075, 9.96], [-10.069, 7.118, 10.022], [-2.006, 1.419, 10.033], [-2.043, 7.116, 10.059], [-8.063, 5.696, 10.034], [-8.015, 11.297, 10.099], [-0.021, 5.712, 10.111], [1.938, 2.838, 12.04], [-2.042, 2.881, 12.002], [-4.136, 4.44, 12.07], [-7.923, 9.787, 12.12], [-2.026, 8.53, 12.117], [-8.132, 4.34, 12.113], [-5.89, 8.183, 12.148], [0.068, 4.466, 12.254], [0.948, 1.407, 13.741], [-4.926, 6.166, 13.809], [-0.093, 7.528, 14.004], [-9.85, 4.845, 14.089], [-8.032, 7.414, 14.092], [-1.52, 1.573, 14.073], [-2.107, 4.594, 14.232], [3.494, 4.997, 14.381], [-2.62, 7.61, 14.385], [-7.026, 4.499, 14.461], [0.872, 5.262, 14.96], [-5.061, 8.297, 15.329], [-4.601, 3.815, 15.871], [-10.484, 6.653, 16.118], [-0.237, 3.018, 16.016], [2.289, 3.499, 16.164], [-7.111, 9.518, 16.267], [-6.244, 6.068, 16.264], [-3.728, 6.315, 16.279], [-2.679, 1.994, 16.274], [-1.062, 6.63, 16.271], [-8.681, 4.833, 16.48], [-2.8, 8.793, 17.008], [3.236, 5.964, 17.02], [-8.269, 7.316, 17.312], [-2.328, 4.4, 17.326], [-10.197, 5.39, 18.514], [-4.158, 2.537, 18.399], [-8.494, 9.504, 18.487], [-2.417, 6.648, 18.48], [0.571, 5.209, 18.432], [-5.433, 8.074, 18.514], [-1.305, 2.434, 18.425], [-7.327, 5.325, 18.517], [1.348, 2.257, 18.535], [-4.68, 5.064, 18.496], [-0.588, 0.376, 19.793], [-6.586, 3.209, 19.74], [-2.002, 4.51, 20.078], [-8.046, 7.359, 20.13], [-2.576, 1.821, 20.601], [-8.594, 4.664, 20.664], [-1.103, 7.028, 20.666], [-7.168, 9.839, 20.661], [-0.152, 2.769, 20.704], [-6.125, 5.598, 20.69], [2.301, 3.736, 20.726], [-3.658, 6.553, 20.686], [-4.229, 3.854, 21.224], [-10.3, 6.693, 21.279], [0.312, 5.166, 21.616], [-5.668, 7.997, 21.579], [-7.554, 6.133, 22.85], [-1.538, 3.306, 22.942], [-5.943, 10.206, 22.854], [0.212, 7.402, 22.866], [3.173, 5.963, 22.905], [-2.817, 8.819, 22.832], [1.125, 3.14, 22.918], [-4.814, 5.954, 22.83], [-8.158, 8.646, 22.885], [-2.056, 5.818, 22.937]]}}], "notes_on_the_results": {"notes": ["the search could add or remove atoms at the chemical potentials given, as if from a reservoir, and the interface energy includes what that gained; had the two crystals been their only source, with pure elements left over, the same cells would give 0.99 J/m², or less if those elements reacted in turn"]}, "run_times": ["structure search with the learned potential PET-MAD (192 atoms): 974 s on 16 vCPUs (AMD EPYC).", "r²SCAN relaxation in our DFT code (192 atoms): 132 s on 60 vCPUs (AMD EPYC).", "r²SCAN single point in our DFT code (192 atoms): 688 s on 60 vCPUs (AMD EPYC)."]}